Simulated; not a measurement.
{"formula": "CaHfGeO5", "space_group": "C2/c", "property": "Seebeck coefficient against doping and temperature", "of": {"carriers": "electrons"}, "method": {"name": "Boltzmann equation at a constant relaxation time, on r²SCAN's bands with spin–orbit coupling", "program": "The DFT code and BoltzTraP2 26.3.1", "known_error": "In our only tests with gaps over 1 eV in r²SCAN, on three oxides and TiCoSb, whose gaps reach 2.2 eV, it fell short of all 14 measured coefficients, typically by a third."}, "notes": ["BoltzTraP2 interpolated the bands from 360 k-points that symmetry leaves distinct, and misses further points near the edges by about 2 meV.", "Each mass is that of one parabolic band with as many electrons and the same conductivity or Seebeck coefficient.", "The values without an axis are for grains of all orientations side by side. In so low a symmetry the axes are the conductivity's principal ones, which are found anew at each doping and temperature.", "While one sign of carrier conducts, the coefficient depends on how the relaxation time changes with energy, and not on its length. The second set of values has scattering in proportion to the density of states, which in doped crystals missed measurements by more, nearly always falling short, and sometimes had the wrong sign.", "The highest power factor is sought among the dopings of 10¹⁷ to 10²¹ per cm³ that give the coefficient the carriers' own sign, and leave the Fermi level within 0.5 eV of the gap.", "Doping only moves the Fermi level in the static crystal's bands, which is crude at 10²¹ per cm³. Phonon drag and polarons are left out, and whether the crystal can be so doped or so heated isn't calculated.", "The remaining notes are on the crystal's structure and ground state.", "The gap in r²SCAN is typically 20 to 30% too narrow, by our tests."], "caution": "Some of these results are doubtful; see the notes after them.", "structure": {"cell": {"a": 6.829, "b": 9.104, "c": 7.44, "beta": 113.41}, "sites": [["Ca", "4e", 0, 0.3295, 0.25], ["Hf", "4a", 0, 0, 0], ["Ge", "4e", 0, 0.6788, 0.25], ["O", "4e", 0, 0.0838, 0.25], ["O", "8f", 0.1112, 0.2104, 0.6212], ["O", "8f", 0.1796, 0.4425, 0.9179]], "relaxed_in": "r²SCAN", "starting_structure": "a calculated one from the Alexandria database"}, "values": {"net_doping_per_cm3": [1e+18, 1e+19, 1e+20, 1e+21], "seebeck_coefficient_microvolt_per_K": {"300 K": [-392, -202, -63, null], "600 K": [-483, -288, -117, null], "900 K": [-537, -341, -159, null]}, "seebeck_coefficient_with_scattering_by_density_of_states_microvolt_per_K": {"300 K": [-341, -158, -38, null], "600 K": [-431, -238, -77, null], "900 K": [-483, -287, -110, null]}, "seebeck_coefficient_by_axis_microvolt_per_K": {"best conducting": {"300 K": [-392, -202, -64, null], "600 K": [-483, -288, -117, null], "900 K": [-537, -341, -159, null]}, "second": {"300 K": [-392, -202, -63, null], "600 K": [-482, -287, -117, null], "900 K": [-537, -340, -158, null]}, "third": {"300 K": [-392, -202, -63, null], "600 K": [-483, -288, -117, null], "900 K": [-537, -341, -159, null]}}, "conductivity_over_relaxation_time_1e18_per_ohm_m_s": {"300 K": [0.061, 0.6, 5.6, null], "600 K": [0.058, 0.57, 5.4, null], "900 K": [0.055, 0.55, 5.2, null]}, "conductivity_over_relaxation_time_by_axis_1e18_per_ohm_m_s": {"best conducting": {"300 K": [0.067, 0.67, 6.2, null], "600 K": [0.064, 0.64, 6.0, null], "900 K": [0.061, 0.61, 5.8, null]}, "second": {"300 K": [0.061, 0.61, 5.6, null], "600 K": [0.059, 0.58, 5.5, null], "900 K": [0.056, 0.55, 5.3, null]}, "third": {"300 K": [0.053, 0.53, 4.9, null], "600 K": [0.051, 0.5, 4.8, null], "900 K": [0.048, 0.48, 4.6, null]}}, "fermi_level_above_the_conduction_band_bottom_eV": {"300 K": [-0.05, 0.02, 0.16, null], "600 K": [-0.16, -0.04, 0.15, null], "900 K": [-0.29, -0.11, 0.12, null]}, "conductivity_mass_in_electron_masses": {"300 K": [0.47, 0.47, 0.51, null], "600 K": [0.49, 0.49, 0.52, null], "900 K": [0.51, 0.51, 0.54, null]}, "seebeck_mass_in_electron_masses": {"300 K": [0.45, 0.46, 0.47, null], "600 K": [0.46, 0.46, 0.47, null], "900 K": [0.47, 0.47, 0.48, null]}, "highest_power_factor_over_relaxation_time_1e10_W_per_m_K2_s": {"300 K": 2.8, "600 K": 7.5, "900 K": 13}, "doping_at_that_power_factor_per_cm3": {"300 K": 3e+19, "600 K": 7e+19, "900 K": 1e+20}, "seebeck_coefficient_at_that_power_factor_microvolt_per_K": {"300 K": -131, "600 K": -136, "900 K": -138}, "gap_of_these_bands_eV": 4.51}, "ground_state": {"method": "r²SCAN", "program": "dft", "energy_above_hull_meV_per_atom": 0, "magnetic_order": "none"}, "notes_on_the_results": {"notes": ["The bands have a gap of 4.51 eV, against a gap of 4.52 eV without spin–orbit coupling.", "Within 0.3 eV of their bottom, the conduction bands have minima at Γ (one valley).", "A null Seebeck coefficient at one doping is where the Fermi level would lie over 0.5 eV beyond the gap, which wasn't calculated."]}, "run_times": {"this_property": ["r²SCAN+SOC single point with band energies, 3 runs (16 atoms, 45 k-points): from 44 s (bands at 60 k-points) to 61 s (bands at 166 k-points) on 16 vCPUs, summing to 2.8 min.", "BoltzTraP2, band interpolation and Boltzmann transport (16 atoms, 11 bands, 360 irreducible k-points): 6 s on 4 vCPUs (Intel Xeon).", "BoltzTraP2, band interpolation and search for valleys (16 atoms, 11 bands, 360 irreducible k-points): 3 s on 4 vCPUs (Intel Xeon).", "Together these used 45 vCPU-minutes."]}}